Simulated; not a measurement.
{"formula": "MnCoRuSn", "space_group": "F-43m", "property": "optical response and colour of a metal", "method": {"name": "r²SCAN", "program": "dft", "known_error": "In our tests on 21 metals, its reflectance near 633 nm missed the measured one by 4 percentage points in the median, but by 19 to 28 in copper, TiN and AuAl₂, and in an earlier test by 38 in VN."}, "notes": ["The spectrum is that of independent particles, without local fields or spin–orbit coupling. The free electrons' damping isn't calculated, but taken as 0.1 eV. The transitions between bands are smeared by 0.1 eV, and their lifetimes, which would smooth peaks and dips, are left out.", "A reflectance is a flat surface's at normal incidence, and the colour is that of its mirror reflection in daylight. They and ε are means over polarisations. The film is free-standing and has that mean ε, and the sunlight is AM1.5G. The sphere is far smaller than the wavelength, and a value for a range is a mean over photon energy.", "These are the figures of the magnetic order that is given, and can change much with that order. The plasma energy and colour can be far off if the moments are false. Its magnetic order, with its orbitals, has less symmetry than the structure, and so adds to any difference between polarisations. Domains, or warmth, would average that part out.", "The lowest plasmon is taken as the first energy at which ε₁ rises through zero with an ε₂ under 2, or under 5 if that zero is sharp. The strongest peak of energy loss can lie far higher. Over 8 eV ε₁ often grazes zero, so the plasmon can be many eV wide, and another zero could have counted. Its energy hasn't been tested against measurement.", "The remaining notes are on the crystal's structure and ground state.", "r²SCAN puts the magnetic metals Cr, Fe and Co too low in energy beside many of their compounds, so one that has been made can seem unstable, most of all where that element is among its competing phases.", "r²SCAN can give a metal moments that are too large, or that the real one lacks, and can choose the wrong order."], "caution": "The crystal's structure or ground state is in some doubt; see the notes after the results.", "structure": {"cell": {"a": 6.145}, "sites": [["Mn", "4a", 0, 0, 0], ["Co", "4c", 0.25, 0.25, 0.25], ["Ru", "4d", 0.75, 0.75, 0.75], ["Sn", "4b", 0.5, 0.5, 0.5]], "relaxed_in": "r²SCAN", "starting_structure": "a calculated one from the Open Quantum Materials Database"}, "values": {"unscreened_plasma_energy_of_free_electrons_eV": 3.75, "polarisation_of_plasmon_and_onset": "in the direction in which the crystal conducts best", "lowest_plasmon_eV": 19.76, "interband_onset_eV": null, "reflectance_percent": {"450 nm": 52, "550 nm": 49, "633 nm": 51, "650 nm": 51}, "permittivity_at_633_nm": {"ε1": 10, "ε2": 23}, "interband_ε2": {"0.5 eV": 20, "0.75 eV": 22, "1 eV": 16, "1.25 eV": 16, "1.5 eV": 19, "2 eV": 23, "3 eV": 20, "5 eV": 9.3}, "colour_CIELAB": {"L*": 76, "a*": 2, "b*": -2, "C*": 3}, "sunlight_absorbed_by_an_opaque_piece_percent": 48, "daylight_through_a_10_nm_film_percent": 21, "width_of_hyperbolic_range_eV": null, "absorption_of_a_small_sphere_in_water_um2_per_um3": {"400 to 700 nm": 10, "700 to 1350 nm": 5.0}, "mean_interband_ε2_from_800_to_2500_nm": 18}, "ground_state": {"method": "r²SCAN", "program": "dft", "energy_above_hull_meV_per_atom": 39, "magnetic_order": "antiferromagnetic"}, "notes_on_the_results": {"notes": ["The free electrons' plasma energy is 3.75 eV (4.5 at 43° from a, 4.5 at 35° from c and 1.4 at 55° from c). The plasmon is given for light polarised in the direction in which the crystal conducts best. That polarisation's ε₁ first rises through zero at 1.10 eV, but with an ε₂ of 13 that is too damped to count as a plasmon. The lowest zero that is sharp, or has little loss, is the plasmon at 19.76 eV.", "Up to 8 eV, the mean ε₂ of the transitions between bands has local peaks of 23 at 0.6 eV and 23 at 2.0 eV. For light polarised in the direction in which the crystal conducts best, the ε₂ of the transitions between bands is already over 1 at 0.3 eV, the lowest energy that is looked at, so no onset is given. A clear window, in which it stays under 1 just above the plasmon, is looked for only where the plasmon lies under 5 eV.", "At 633 nm, depending on the polarisation, the reflectance runs from 50 to 54%, a contrast of 5 points by the unrounded values.", "Between 0.5 and 5 eV, a small sphere of it in water absorbs with its most prominent peak at 1.10 eV, where its cross-section for each volume is 6.1 μm² per μm³ and ε is −0.03 + 13i for the polarisation that absorbs most. By 5 eV that cross-section has risen further, to 54. The sphere's plasmon needs ε₁ near −3.5 and a small ε₂.", "From 0.3 eV, the lowest energy that is looked at, to 0.49 eV the crystal is hyperbolic: ε₁ is negative for one polarisation and positive for another, and in both larger in size than ε₂. The loss matters least at 0.30 eV, where ε is −147 + 89i at 44° from b and 16 + 7.5i at 55° from a. Its upper end is set by the negative ε₁, and just beyond it ε is −44 + 44i at 45° from a.", "The order of its spins splits polarisations that the structure makes alike, so its contrast between polarisations and any hyperbolic range may owe something to that order, and aren't given as values.", "The remaining notes are on the crystal's structure and ground state.", "In its magnetic order, a distortion shifts atoms by up to 0.04 Å, which is averaged out in the structure that is given."]}, "run_times": {"this_property": ["r²SCAN single point with independent-particle optics (8 atoms, 864 k-points, 130 bands, k·p interpolation between the k-points, spin-polarised): 84 s on 16 vCPUs (AMD EPYC)."]}}